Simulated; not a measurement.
{"title": "A matched pair for the selective deposition of HfO₂: Hf(NO₃)₄, with no inhibitor, on Cu(111) and on Ta₂O₅", "precursor": "Hf(NO₃)₄ [tetrakis(nitrato)hafnium]", "series": ["Selective deposition: each precursor, with no inhibitor, on two surfaces. The first is bare Cu(111), and the second is amorphous Ta₂O₅ with 4.7 OH per nm²", "Selective deposition: Hf(NO₃)₄ [tetrakis(nitrato)hafnium], with no inhibitor, on two surfaces. The first is bare Cu(111), and the second is each member in turn"], "method": "Plane-wave PAW DFT, on periodic slabs. Learned potentials quenched any glass and proposed the poses and paths, and r²SCAN+rVV10 refined the lowest, so it gives the structures, bond lengths and charges. The other functionals' energies are single points on those structures, with hybrids only where the slab has a gap. A lower pose or path may exist, and only a few sorts of first reaction were searched.", "known_errors": "Such calculations failed our test of whether they predict a measured selectivity. A kinetic rule, which we fixed beforehand, turned their energies into a call of growth on one surface, on the other, or with no selectivity. It was right for 22 of 50 published cases (44%), where always saying “no selectivity” is right for 25. Of the 25 selective cases it got 6 and had 3 backwards, and it called 9 of the other 25 selective. Where all the functionals agreed it was right for 19 of 38. On 24 further cases it got 11, as does that same guess. This tests the slabs, the energies and that rule together, and says nothing of any one energy's accuracy. The simpler comparisons of rates that are given here weren't tested themselves, and neither they nor the methods' agreement should be read as a forecast of whether or where a film grows. Each surface is one small, ideal patch, which is taken to stay as it is. A rate is that of the most reactive site that was found, however scarce, so a face with few such sites can seem as reactive as one with many. Steps, grain boundaries, dirt, later reactions, the precursor's decomposition in the gas and the growth of nuclei are left out, so a ratio of first steps' rates isn't a film's selectivity. This method's transition states missed our check against measurements: r²SCAN+rVV10 put 18 of 19, mostly of small molecules on silicon and metals, lower against the gas than experiments do, and was off by 0.38 eV on average (76% of their mean size, or 3.7 decades in a rate at 250 °C), and rev-vdW-DF2 by 0.30 eV (59%). A second check judged r²SCAN+rVV10's mean errors by pass marks that we fixed beforehand. Its measurements are mostly of small molecules, and its desorptions mostly of weakly bound ones, near 200 K. The 55 free-energy barriers to desorption from metals were 22% off, mostly too high, which passes, but is no better than guessing one value for all (rev-vdW-DF2 was 30% off, mostly too low, and misses). Without Au and Ag r²SCAN+rVV10's error is 32%, which would miss. The 31 on bare oxides and graphite were 18% off, which passes (rev-vdW-DF2 was 29% off, and misses). The 20 prefactors of desorption were 1.5 decades off, mostly too high, which only just passes, but is no better than guessing one value for all. The 16 free-energy barriers to a first reaction on metals were 26% off, mostly too low, which misses (rev-vdW-DF2 was 26% off, mostly too low, and misses). The 14 free-energy barriers to a layer's decomposition on metals were 51% off, mostly too high, which misses, and is no better than guessing one value for all (rev-vdW-DF2 was 50% off, and misses). The worst was four times too high, in a perfect layer that left its fragments no free site, and 3 more layers gave no value. The 10 chances that a precursor reacts at a collision were 4.2 decades off, too high in 8, which misses, and is no better than guessing one value for all (rev-vdW-DF2 was 4.0 decades off, too high in 8, and misses). About half of those references are our estimates from the dose that saturates a face, whereas the calculation is for its best site. The 12 chances that H₂ or CH₄ reacts at a collision with a metal were 1.6 decades off, too high in 12, which passes (rev-vdW-DF2 was 1.0 decades off, too high in 10, and passes). The 43 full layers' densities were 27% off, which misses. On metals the outcome was right for 42 of 43 molecules that react on heating, and 18 of 27 that leave whole, which misses. Another 5 of its slowest cases hadn't ended. No rate was checked for a precursor of Mo, Ru or Hf, on a native oxide, or for any precursor on a layer. The Ta₂O₅ slab isn't in its lowest form. The values here count from the slab as it was prepared, unless they say otherwise.", "definitions": "Energies are electronic ones, in eV, with no zero-point term. A binding energy, a top and a reaction energy count from the surface and the molecule apart, and are negative where they lie lower. A reaction's top is its highest saddle, or what stands in for one, and its products may lie higher still. Its barrier is that top above the whole molecule's bound state, as it's given. No barrier was searched between that state and the gas or a path's start, so the desorption barrier is taken as the binding's size. A reaction's values are those of the site where its path was followed, and its product may lie lower at another. A table of the fastest reaction's rates takes each method's own fastest at each temperature. A star marks what is bound to the surface, and ·H a molecule or ligand that has taken up a hydrogen.", "rates": {"about": "Rates are by transition-state theory, from each named method's energies on r²SCAN+rVV10's structures, with a value for each temperature. The spread is the range of the methods' logarithms. rev-vdW-DF2 and optB88-vdW are close kin, so their agreement shows little. Gases are ideal, with their translation, rigid rotation, symmetry number and spin. Calculated vibrations are r²SCAN+rVV10's harmonic ones, of the whole molecule and of the surface's light atoms that it engages. A small imaginary one counts as real, and any under 50 cm⁻¹ is raised to that. Estimated vibrations come from a rule of ours, which turns a gas's rigid motions into soft vibrations and is fitted to calculated ones, so their prefactors are only typical ones. On 919 calculated states, most of them outside that fit, it misses the free energy's thermal part by 12% on average (about 13-fold in a rate at 280 °C), and by far more with bulky ligands, so it's shifted to match a like calculated state where there is one. Every site is taken to cover 0.2 nm², to match the calculated one, to ignore its neighbours and to trap each molecule that strikes it while it's empty. Desorption follows from that by detailed balance. “At once” marks a constant over kT/h, about 10¹³ s⁻¹, where this theory fails and no spread is given. A reaction's rate is how fast an unreacted site is converted for good, if that were its only reaction. A product can fall back until its by-product leaves, or until a further step uses it up, which is assumed to take a second. Only the time that a site spends unreacted is counted, so a rate can exceed that step's. A reaction with no barrier, whose product lies below the bound molecule, is taken straight from the gas, with no wait as that molecule, so its rate is an upper limit. The rate includes the wait for a molecule, so it can't exceed the collisions, and methods that all reach that limit may still differ on the barrier. Tunnelling, other conformers and a weakly bound molecule's free gliding are left out, so the spread isn't the whole error. These are single steps on an ideal face, and not rates of growth.", "celsius": [150, 250, 350], "pressures_Pa": {"precursor": 10}}, "surfaces": {"Cu(111)": {"is": "bare Cu(111)", "work_function_eV": {"r²SCAN+rVV10": 4.93}}, "Ta₂O₅": {"is": "amorphous Ta₂O₅ with 4.7 OH per nm²", "note": "This is one patch of 1.3 nm² of one glass, whose sites differ from each other and from other patches'.", "slab's_band_edges_from_the_vacuum_eV": {"r²SCAN+rVV10": {"highest_filled": -6.63, "lowest_empty": -2.87}, "HSE06-D3(BJ)": {"highest_filled": -7.41, "lowest_empty": -2.54}}}}, "precursor_on_the_clean_surfaces": {"Cu(111)": {"cell": "0.88 nm², 64 atoms before the gas, 4×4 k-points and 540 eV", "doubts": ["Some of these results are doubtful; see the notes after them."], "whole_molecule": {"held_by": "5 bonds between its O and the face's Cu", "shortest_distances_Å": {"its O to the face's Cu": 1.96}, "its_most_stretched_bond": "N–O, by 22%", "bader_charge_of_the_bound_molecule_e": -1.46, "binding_energy_eV": {"r²SCAN+rVV10": -1.46, "rev-vdW-DF2": -0.7, "optB88-vdW": -1.02, "spread": "0.76 eV (52%)"}, "vibrations": "calculated", "desorption": {"log10_prefactor_per_second_at_250_C": 18.3, "log10_rate_constant_per_second": {"r²SCAN+rVV10": [1.0, 4.4, 6.6], "rev-vdW-DF2": [10.1, 11.7, 12.8], "optB88-vdW": [6.3, 8.6, 10.2], "spread": [9.1, 7.3, 6.2]}}}, "fastest_reaction_by_r²SCAN+rVV10_at_250_C": {"equation": "Hf(NO₃)₄ → HfN₄O₁₂*, with its ring open", "doubts": ["Some of these results are doubtful; see the notes after them."], "sort": "scission of its N–O bond", "bader_charge_of_the_gas's_atoms_at_its_end_e": -1.49, "reaction_energy_eV": {"r²SCAN+rVV10": -3.5, "rev-vdW-DF2": -2.69, "optB88-vdW": -3.04, "spread": "0.81 eV (23%)"}, "vibrations": "calculated", "notes_on_the_results": {"doubts": ["No barrier was found on the path to its product, so its rate is an upper limit.", "Its reaction energy is that of a lower form of the product, to which no way was calculated."]}}, "notes_on_the_results": {"doubts": ["The bound molecule has a bond far longer than in the gas (N–O, by 22%), so it's only loosely called whole."]}}, "Ta₂O₅": {"cell": "1.27 nm², 102 atoms before the gas, 1×1 k-points and 540 eV", "whole_molecule": {"held_by": "1 bond between its Hf and the face's O and 2 hydrogen bonds between its O and the face's H", "shortest_distances_Å": {"its Hf to the face's O": 2.06, "its O to the face's H": 1.75}, "its_most_stretched_bond": "Hf–O, by 8%", "bader_charge_of_the_bound_molecule_e": -0.16, "binding_energy_eV": {"r²SCAN+rVV10": -2.49, "rev-vdW-DF2": -2.03, "optB88-vdW": -2.43, "HSE06-D3(BJ)": -2.49, "ωB97M-V": -2.6, "spread": "0.57 eV (23%)"}, "vibrations": "calculated", "desorption": {"log10_prefactor_per_second_at_250_C": 20.4, "log10_rate_constant_per_second": {"r²SCAN+rVV10": [-7.8, -2.4, 1.3], "rev-vdW-DF2": [-2.4, 2.0, 5.0], "optB88-vdW": [-7.1, -1.8, 1.7], "HSE06-D3(BJ)": [-7.8, -2.4, 1.3], "ωB97M-V": [-9.2, -3.5, 0.3], "spread": [6.8, 5.5, 4.7]}}}, "fastest_reaction_by_r²SCAN+rVV10_at_250_C": {"equation": "O–H* + Hf(NO₃)₄ → O–Hf(NO₃)₃* + HNO₃", "doubts": ["Some of these results are doubtful; see the notes after them."], "sort": "exchange of its NO₃ with the face's O–H", "lengths_at_its_top_Å": {"O–H, parting": 2.62, "H–O, forming": 0.98, "Hf–O, forming": 1.9}, "reaction_energy_with_the_by_product_in_the_gas_eV": {"r²SCAN+rVV10": -0.81, "rev-vdW-DF2": -0.75, "optB88-vdW": -1.02, "HSE06-D3(BJ)": -1.09, "ωB97M-V": -0.89, "spread": "0.34 eV (42%)"}, "the_same_with_the_product_settled_to_a_lower_form_which_the_rates_do_not_use_eV": {"r²SCAN+rVV10": -1.42, "rev-vdW-DF2": -1.19, "optB88-vdW": -1.43, "HSE06-D3(BJ)": -1.43, "ωB97M-V": -1.45, "spread": "0.26 eV (18%)"}, "vibrations": "calculated", "log10_prefactor_per_second_at_250_C": 13.9, "notes_on_the_results": {"doubts": ["Its saddle is very loose, or another motion's."]}}, "other_reactions": [{"equation": "Hf(NO₃)₄ → Hf(NO₃)₃* + NO₃*, with one of the face's OH pulled off it and onto the Hf", "r²SCAN+rVV10": {"reaction_energy_eV": -1.86}, "notes_on_the_results": {"doubts": ["At 250 °C its product mostly falls back."]}}]}}, "comparison": {"about": "These are calculated steps on ideal slabs, and no forecast of whether or where a film grows, even where the methods agree. A rule that we built on such steps called 22 of 50 published cases of selective deposition rightly (44%), where always saying “no selectivity” gets 25. What follows comes from the same states as the rates above. The precursor's uptake is how often an empty site gains it for at least a second. Where the bound molecule stays that long, every collision is assumed to count, less any that a calculated saddle before that state turns back. Otherwise it's the collisions times the chance of its likeliest reaction that leaves its central atom there. It has a range where a product can fall back or carry that atom off, or where the whole molecule, if it ignored its neighbours, would fill most sites but leaves within a second, as the further step that uses that state up takes a second or no time. Where r²SCAN+rVV10 has a by-product leave within that second, its calculated exit is the further step, and gives no range.", "log10_of_the_precursor's_uptake_on_Cu(111)_over_that_on_Ta₂O₅": {"r²SCAN+rVV10": [0.0, 0.0, 0.0], "rev-vdW-DF2": [0.0, 0.3, 1.1], "optB88-vdW": [0.0, 0.0, 0.0], "spread": [0.0, 0.3, 1.1]}, "at_250_C": "By r²SCAN+rVV10, on Cu(111) the precursor is taken up by reacting (Hf(NO₃)₄ → HfN₄O₁₂*, with its ring open), at about 10^4 s⁻¹. On Cu(111) DFT didn't search for a barrier on the way to that path's start, so the rate may be too high. On Ta₂O₅ the precursor binds by 2.5 eV and stays, and is assumed to be taken up at every collision, which is an upper limit, as any barrier on its way in is left out. Its calculated uptake is within tenfold on the two by all 3 methods. It's over 1 s⁻¹ on both by all 3 methods."}, "run_times": {"about": "Measured hours of all the calculations that this pair draws on, most of which other records share. A card is a GPU.", "programs": ["dft", "dft", "PET-MAD-S 1.6.0", "dft-python", "simple-dftd3 1.7"], "r²SCAN+rVV10": {"core_hours": 336.1, "card_hours": 0.1}, "rev-vdW-DF2": {"core_hours": 23.2}, "optB88-vdW": {"core_hours": 18.13}, "HSE06-D3(BJ)": {"core_hours": 32.44, "card_hours": 0.01}, "ωB97M-V": {"core_hours": 145.02, "card_hours": 0.02}, "searches, and other runs": {"core_hours": 198.36, "card_hours": 0.13}}}